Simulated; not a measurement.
{"formula": "RbMgAsI6", "space_group": "P312", "property": "point defect", "of": {"defect": "Mg on As's site"}, "method": {"name": "HSE06 supercell at one k-point, with the atoms held where r²SCAN+rVV10 left them after a search in PBEsol, and corrected for its size", "program": "VASP 6.6.1, with our DFT code for the band gap and the permittivities, and pydefect 0.10.1 for the correction", "known_error": "This sort of defect wasn't checked systematically, but donors' levels deeper than 0.1 eV were 0.3 eV from measured ones on average, and anion vacancies' 0.5 eV; it binds localised holes less deeply than our study in r²SCAN, by up to 2 eV in the widest gaps."}, "notes": ["Charges from +1 to −1 were calculated, in a supercell of 54 atoms whose images lie 12.9 Å apart. There, at one mean-value k-point, away from Γ, VASP relaxed eight defect structures with PBEsol, and then, with r²SCAN+rVV10, the best at each charge that the defect held. A relaxation stops, often at its first step in the second functional, once it is predicted to gain under 4 meV more in the first or 8 meV in the second, and that gain is counted. One that runs out of steps may have up to 50 meV left. The size correction (after Kumagai and Oba) uses a static permittivity of 5.6 to 13.1 by axis.", "Only the nearest neighbours are listed, so longer bonds may be left out.", "The remaining notes are on the crystal's structure and ground state.", "The gap of a halide in r²SCAN+rVV10 is typically 25 to 35% too narrow, by our tests.", "With spin–orbit coupling a gap in r²SCAN+rVV10 is usually too narrow, so it needn't be nearer the real one than the gap without."], "caution": "Some of these results are doubtful; see the notes after them.", "values": {"host_band_gap_eV": 3.22, "stable_charges": [0, -1], "further_charges_may_be_stable": true, "transition_levels": [{"charges": "0/-1", "above_valence_band_eV": 0.62, "below_conduction_band_eV": 2.6}]}, "structure": {"cell": {"a": 7.432, "c": 7.933}, "sites": [["Rb", "1a", 0, 0, 0], ["Mg", "1d", "1/3", "2/3", 0.5], ["As", "1f", "2/3", "1/3", 0.5], ["I", "6l", 0.3695, 0.003, 0.7104]], "relaxed_in": "r²SCAN+rVV10", "starting_structure": "a calculated one from the Alexandria database"}, "ground_state": {"method": "r²SCAN+rVV10", "program": "our DFT code", "energy_above_hull_meV_per_atom": 56, "magnetic_order": "none"}, "notes_on_the_results": {"notes": ["VASP then ran HSE06 on two of the defect's structures and on the perfect cell, with the atoms held. Those are the states that were stable in r²SCAN or might become so, and the hybrid hasn't tested any other charge. The valence-band top is the perfect cell's highest level, moved by r²SCAN's step from its k-point to the true top, and the gap of 3.2 eV is HSE06's by our DFT code. These values leave out spin–orbit coupling, which narrows the ground state's gap by 0.27 eV.", "As the Fermi level rises through the gap, the defect's charge goes from 0 to −1. (0/−1) lies 0.62 eV above the valence-band top and 2.60 eV below the conduction-band bottom. No positive state was found to be stable in the gap (but no starting structure put a second hole into the first one's distortion).", "Counting from the valence-band top, the study from r²SCAN+rVV10's energies, in the same gap, has (0/−1) at 1.25 eV. That study's energy at a charge of 0 isn't plain r²SCAN's, whose self-interaction tends to spread a carrier. The trapped hole's energy is taken from its orbital, as calculated in the same structure without that carrier.", "At a charge of −1, it has 6 I at 2.92 Å, where As had 6 I at 2.88 Å. At a charge of 0, with one unpaired electron and 91% of the atoms' spin on two I, it has 6 I at 2.83 to 3.07 Å, where As had 6 I at 2.88 Å, and lies 0.4 Å off the site, and two I have formed a bond of 3.31 Å.", "With self-interaction taken out, the study in r²SCAN traps a hole 1.25 eV from the valence-band top, at a charge of 0. Methods can differ by half an eV or more on such a carrier, even on one structure.", "HSE06 often makes so wide a gap too narrow, by a few tenths of an eV or, in the widest, by over 2 eV, so levels may lie further from one edge or both than is given, and one just inside the true gap may be missed."]}, "run_times": {"this_property": ["Our DFT code, r²SCAN single point, 2 runs (9 atoms): 11 s (3×3×3 k-mesh) and 23 s (5×5×5 k-mesh) on 4 vCPUs (Intel Xeon).", "Our DFT code, r²SCAN single point with band energies, 4 runs (9 atoms): from 13 s (4×4×4 k-mesh, bands at 4 k-points) to 30 s (3×3×3 k-mesh, bands at 36 k-points) on 4 vCPUs (Intel Xeon), summing to 1.7 min.", "Our DFT code, HSE06 single point with band energies (9 atoms, 3×3×3 k-mesh, bands at 4 k-points): 74 s on 16 vCPUs (Intel Xeon).", "Our DFT code, r²SCAN DFPT Γ-point phonons, permittivity and Born charges with their ground state (9 atoms, 4×4×4 k-mesh, further k-points of its own for the field's response): 75 s on 16 vCPUs (Intel Xeon).", "pydefect, finite-size charge corrections, 16 runs: 2 to 3 s each on 4 vCPUs, summing to 41 s.", "Its runs, timed or not, include those on the perfect crystal, and the semilocal search for the defect's structures."]}}